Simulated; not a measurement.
{"subject": "A step of wet etching: the Si–O bond of SiH(OSiH₃)₂–OSiH₃, attacked in water by water, helped by H₃PO₄, with 3 further water molecules", "context": "The cluster is a free molecule that stands for one site of hydrogen silsesquioxane, with no lattice to hold it. The etchant is met in hot phosphoric acid. Clusters and etchants are crossed systematically, so this needn't be a workable etch, and one step's rate isn't a film's etch rate.", "cluster_smiles": "[SiH3]O[SiH:1](O[SiH3])[O:2][SiH3]", "etchant_smiles": "[OH2:3].OP(O)(O)=O", "numbered_atoms": "1 is the centre, 2 leaves it, and 3 or an atom like it attacks. Protons on N, O, S and halogens are free to move, so the names are of the starting forms.", "total_charge": 0, "method": {"search": "A learned potential (OrbMol-v2), with a correction for the solvent that we fitted to DFT, searched at random for the complexes, intermediates and saddles, with protons passing directly or by way of the other molecules. It kept only paths on which the named etchant breaks the named bond, though a water may bind the centre too, and which leave the cluster's other bonds whole. So an attack by another of the molecules, on another bond or on a capping group may be faster. Most of that search ran on a quicker network that we taught to copy the potential, which then refined the lowest. All structures are closed shells, so no path by way of radicals, or of the solid's own electrons and holes, was searched.", "structures_and_vibrations": "B3LYP-D4 in PySCF, in a C-PCM continuum of water with SMD's radii (but at least 2 Å for metals), then converged the lowest candidates, followed each saddle downhill to both its ends by relaxations in short steps, and gave the vibrations, by differences of its forces. Its basis is def2-SVP on H to F, and def2-TZVP on heavier atoms without the main groups' f functions, with diffuse functions on N, chalcogens and halogens. Every structure, vibration and energy here is from DFT or beyond. ", "energies": "Final energies are single points by PySCF, in the def2-TZVPD basis with density fitting, in SMD's continuum of water at 25 °C, with SMD18's radii for Br and I and at least 2 Å for each metal. Elements past Kr have def2's scalar-relativistic core potentials, and there is no other relativity, no spin–orbit coupling and no counterpoise correction. The second continuum is C-PCM, with 1.2 times the van der Waals radii (1.32 Å for H, and at least 2.4 Å for metals) and no surface tensions. The values in a vacuum are on the same structures. There most ions with two or more negative charges don't bind their last electrons, which only the basis holds in. CCSD(T) is a composite estimate of its basis limit in a vacuum, with ωB97M-V's solvation energy added: Hartree–Fock in quadruple zeta, MP2's correlation extrapolated from triple and quadruple zeta (both by PySCF), and Psi4's DLPNO-CCSD(T) less its local MP2 in triple zeta, with its normal cut-offs, but for a tight one on pairs and looser ones on triples. The bases are jun-cc-pV(n+d)Z for H, B to F and Al to Cl, cc-pwCVnZ for the d block, and aug-cc-pwCVnZ less its highest diffuse shell for the heavier p block, with core potentials from Cu on. The d block's outer cores and the heavier p block's d shells are correlated, and other cores are frozen. On 14 small reactions of ours, the local approximation was 0.014 eV (0.6% of their mean size) from canonical CCSD(T) on average, and at most 0.04 eV (3%), and bound every complex a little too weakly.", "charges_and_bond_orders": "Charges, Wiberg's bond orders (both in intrinsic atomic orbitals) and frontier levels are ωB97M-V's in SMD. Atoms are numbered by their lines in that point's own structure, and angles are in degrees.", "free_energies": "A free energy adds to each method's energy the zero-point and thermal terms of a rigid rotor and harmonic oscillator, with Grimme's free-rotor entropy for soft modes, at 1 mol/L. Each state is the lowest arrangement that was found for it, with no symmetry number or entropy of conformers, so values are for one bond. Changes of conformer and of hydrogen bonds, the moves of protons away from an intermediate's centre or within the reactants' and products' complexes, and a metal's uptake of water are all taken to be fast.", "barriers_and_rates": "The barrier is the largest rise in free energy along the path, from the separate reactants, their complex, or any intermediate that is reached before that rise's top. B3LYP-D4, with estimated thermal terms, judges which minima off the path are so reached. But where such a minimum seemed deep enough to raise the barrier, and its way in lay within about 30 kJ/mol of that top, ωB97M-V at 25 °C settles it for all methods. Every method's barrier is along the path that is lowest by ωB97M-V, which needn't be its own lowest. Rates are Eyring's, with no tunnelling or recrossing. The continuum is that of pure water at 25 °C at every temperature, which is a rough stand-in for a hot or concentrated bath, and its own entropy is counted in the energy. Bringing molecules together costs a gas's entropy here, so a barrier from the separate reactants probably grows too fast with temperature, by roughly 15 kJ/mol in 100 K, and these rates give no reliable activation energy."}, "known_errors": "These calculations missed their check against measurements, in every method. On 31 measured rates of molecules in water, ωB97M-V's barriers are 13 kJ/mol (17%) off on average, which is over a hundredfold in rate. It orders 49 of 53 clearly different pairs of molecules' rates rightly, but its differences are about as far off as the measured ones are large. Against 19 etch rates of Si, Ge and their compounds, each taken as one site's barrier, it's 27 kJ/mol (30%) off, and orders only 16 of 21 clear pairs rightly, so it doesn't predict selectivities. Its 22 activation energies are 30 kJ/mol (51%) too low on average. No molecule tested an oxidation, fluoride's attack on Si, or any bond of Si or Ge but Si–O, and nothing tested HfO₂, ZrO₂, a low-k film or any III–V compound but AlN. For Si–O bonds, ωB97M-V's barriers are 13 kJ/mol (19%) too high on average for four methylsiloxanes with H₃O⁺ and OH⁻, but 30 (30%) too low against six etch rates of silica. Water's own path also runs in such a bath, so a barrier above water's doesn't mean that this etchant slows the step. In our own tests, three new searches in place of the one, with an earlier and less thorough way of following them up, moved 102 barriers by 4 kJ/mol (6%) on average, 13 of them by over 10, and by at most 26. Converging and vibrating the structures again in a triple-zeta basis on every atom moved 21 smaller cases' barriers by 1.2 kJ/mol (1.4%) on average, and by at most 4. The forces leave out the grid's response. Adding it, on a finer grid, moved 34 structures' free energies by 0.3 kJ/mol on average (0.4% of a typical barrier), and by at most 3.", "separate_reactants": {"about": "The zero of every level is the cluster alone at 1 mol/L, and the etchant together with its waters at 1 mol/L, each in the continuum.", "cluster": {"centre": "Si3", "centre's_charge": 1.69, "centre's_neighbours": [{"atoms": "Si3–O6", "group": "O(Si), which leaves", "length_ang": 1.628, "bond_order": 0.73, "charge": -1.02, "hydrogen_bonds_accepted": 0}, {"atoms": "Si3–O2", "group": "O(Si)", "length_ang": 1.627, "bond_order": 0.73, "charge": -1.02, "hydrogen_bonds_accepted": 0, "angle_from_the_leaving_atom": 110}, {"atoms": "Si3–O4", "group": "O(Si)", "length_ang": 1.628, "bond_order": 0.73, "charge": -1.02, "hydrogen_bonds_accepted": 0, "angle_from_the_leaving_atom": 110}, {"atoms": "Si3–H11", "group": "H", "length_ang": 1.463, "bond_order": 0.85, "charge": -0.19, "angle_from_the_leaving_atom": 109}], "highest_filled_eV": -10.949, "lowest_empty_eV": 0.882}, "etchant_with_its_waters": {"molecules": "H₃PO₄ + 4 H₂O", "highest_filled_eV": -11.133}}, "mechanism": "associative: the centre takes a new group, and the bond breaks afterwards", "lowest_path_found": [{"point": "the reactants' complex", "molecules": "Si₄H₁₀O₃ + H₃PO₄ + 4 H₂O", "free_energy_at_25_C_kJ_per_mol": {"ωB97M-V": 28.1, "PBE0-D3(BJ)": 25.9, "r²SCAN-D4": 26.0, "LC-ωPBE-D3(BJ)": 25.5, "ωB97M-V in C-PCM": 28.1}, "energy_without_thermal_terms_by_ωB97M-V_kJ_per_mol": -37.8, "centre": "Si3", "centre's_charge": 1.68, "centre's_neighbours": [{"atoms": "Si3–O6", "group": "O(Si), which leaves", "length_ang": 1.616, "bond_order": 0.76, "charge": -1.01, "hydrogen_bonds_accepted": 0}, {"atoms": "Si3–O2", "group": "O(Si)", "length_ang": 1.619, "bond_order": 0.75, "charge": -1.01, "hydrogen_bonds_accepted": 0, "angle_from_the_leaving_atom": 112}, {"atoms": "Si3–O4", "group": "O(Si)", "length_ang": 1.65, "bond_order": 0.69, "charge": -1.0, "hydrogen_bonds_accepted": 1, "angle_from_the_leaving_atom": 107}, {"atoms": "Si3–H20", "group": "H", "length_ang": 1.466, "bond_order": 0.84, "charge": -0.2, "angle_from_the_leaving_atom": 110}], "imaginary_modes_counted_as_real_per_cm": ["19i"]}, {"point": "saddle 1", "what": "Between the two ends of its descents, Si3–O14 forms.", "unstable_mode_per_cm": "76i", "that_mode_mostly_changes": ["Si3–O14"], "free_energy_at_25_C_kJ_per_mol": {"ωB97M-V": 68.8, "PBE0-D3(BJ)": 73.0, "r²SCAN-D4": 69.3, "LC-ωPBE-D3(BJ)": 70.6, "ωB97M-V in C-PCM": 72.6}, "energy_without_thermal_terms_by_ωB97M-V_kJ_per_mol": -10.6, "centre": "Si3", "centre's_charge": 1.62, "centre's_neighbours": [{"atoms": "Si3–O6", "group": "O(Si), which leaves", "length_ang": 1.658, "bond_order": 0.7, "charge": -0.99, "hydrogen_bonds_accepted": 1}, {"atoms": "Si3–O2", "group": "O(Si)", "length_ang": 1.682, "bond_order": 0.64, "charge": -1.02, "hydrogen_bonds_accepted": 0, "angle_from_the_leaving_atom": 99}, {"atoms": "Si3–O4", "group": "O(Si)", "length_ang": 1.66, "bond_order": 0.68, "charge": -1.0, "hydrogen_bonds_accepted": 1, "angle_from_the_leaving_atom": 115}, {"atoms": "Si3–O14", "group": "OH₂", "length_ang": 2.264, "bond_order": 0.23, "charge": -0.74, "hydrogen_bonds_accepted": 0, "angle_from_the_leaving_atom": 85}, {"atoms": "Si3–H20", "group": "H", "length_ang": 1.462, "bond_order": 0.84, "charge": -0.19, "angle_from_the_leaving_atom": 118}]}, {"point": "intermediate 1", "what": "an adduct", "molecules": "Si₄H₁₂O₄ + H₃PO₄ + 3 H₂O", "free_energy_at_25_C_kJ_per_mol": {"ωB97M-V": 67.6, "PBE0-D3(BJ)": 69.5, "r²SCAN-D4": 65.6, "LC-ωPBE-D3(BJ)": 67.4, "ωB97M-V in C-PCM": 71.6}, "energy_without_thermal_terms_by_ωB97M-V_kJ_per_mol": -12.6, "centre": "Si3", "centre's_charge": 1.61, "centre's_neighbours": [{"atoms": "Si3–O6", "group": "O(Si), which leaves", "length_ang": 1.671, "bond_order": 0.68, "charge": -0.99, "hydrogen_bonds_accepted": 1}, {"atoms": "Si3–O2", "group": "O(Si)", "length_ang": 1.711, "bond_order": 0.6, "charge": -1.03, "hydrogen_bonds_accepted": 0, "angle_from_the_leaving_atom": 95}, {"atoms": "Si3–O4", "group": "O(Si)", "length_ang": 1.676, "bond_order": 0.65, "charge": -1.0, "hydrogen_bonds_accepted": 1, "angle_from_the_leaving_atom": 116}, {"atoms": "Si3–O14", "group": "OH₂", "length_ang": 2.029, "bond_order": 0.33, "charge": -0.71, "hydrogen_bonds_accepted": 0, "angle_from_the_leaving_atom": 87}, {"atoms": "Si3–H20", "group": "H", "length_ang": 1.469, "bond_order": 0.83, "charge": -0.21, "angle_from_the_leaving_atom": 120}]}, {"point": "saddle 2", "what": "Between the two ends of its descents, Si3–O6 breaks, H29 moves from O9 to O6 and H33 moves from O14 to O13.", "unstable_mode_per_cm": "456i", "that_mode_mostly_changes": ["O14–H33", "O13–H33"], "free_energy_at_25_C_kJ_per_mol": {"ωB97M-V": 81.1, "PBE0-D3(BJ)": 74.4, "r²SCAN-D4": 65.5, "LC-ωPBE-D3(BJ)": 74.3, "ωB97M-V in C-PCM": 80.2}, "energy_without_thermal_terms_by_ωB97M-V_kJ_per_mol": 23.5, "centre": "Si3", "centre's_charge": 1.61, "centre's_neighbours": [{"atoms": "Si3–O6", "group": "O(Si), which leaves", "length_ang": 1.835, "bond_order": 0.47, "charge": -0.98, "hydrogen_bonds_accepted": 1}, {"atoms": "Si3–O2", "group": "O(Si)", "length_ang": 1.736, "bond_order": 0.58, "charge": -1.04, "hydrogen_bonds_accepted": 0, "angle_from_the_leaving_atom": 176}, {"atoms": "Si3–O4", "group": "O(Si)", "length_ang": 1.685, "bond_order": 0.64, "charge": -1.0, "hydrogen_bonds_accepted": 1, "angle_from_the_leaving_atom": 90}, {"atoms": "Si3–O14", "group": "OH", "length_ang": 1.717, "bond_order": 0.62, "charge": -0.79, "hydrogen_bonds_accepted": 1, "angle_from_the_leaving_atom": 87}, {"atoms": "Si3–H20", "group": "H", "length_ang": 1.484, "bond_order": 0.8, "charge": -0.23, "angle_from_the_leaving_atom": 88}], "other_changing_bonds": [{"atoms": "O6–H29", "length_ang": 1.427, "bond_order": 0.23}, {"atoms": "O9–H29", "length_ang": 1.059, "bond_order": 0.59}, {"atoms": "O13–H33", "length_ang": 1.15, "bond_order": 0.48}, {"atoms": "O14–H33", "length_ang": 1.268, "bond_order": 0.35}]}, {"point": "the products' complex", "molecules": "Si₃H₈O₃ + H₃PO₄ + SiH₄O + 3 H₂O", "free_energy_at_25_C_kJ_per_mol": {"ωB97M-V": 31.0, "PBE0-D3(BJ)": 26.8, "r²SCAN-D4": 23.8, "LC-ωPBE-D3(BJ)": 28.6, "ωB97M-V in C-PCM": 33.0}, "energy_without_thermal_terms_by_ωB97M-V_kJ_per_mol": -29.6, "centre": "Si3", "centre's_charge": 1.69, "centre's_neighbours": [{"atoms": "Si3–O6", "group": "OH(Si), which leaves", "length_ang": 4.251, "bond_order": 0, "charge": -0.9, "hydrogen_bonds_accepted": 1}, {"atoms": "Si3–O2", "group": "O(Si)", "length_ang": 1.623, "bond_order": 0.73, "charge": -1.02, "hydrogen_bonds_accepted": 0}, {"atoms": "Si3–O4", "group": "O(Si)", "length_ang": 1.627, "bond_order": 0.73, "charge": -1.01, "hydrogen_bonds_accepted": 0}, {"atoms": "Si3–O14", "group": "OH", "length_ang": 1.636, "bond_order": 0.77, "charge": -0.9, "hydrogen_bonds_accepted": 1}, {"atoms": "Si3–H20", "group": "H", "length_ang": 1.47, "bond_order": 0.84, "charge": -0.21}], "imaginary_modes_counted_as_real_per_cm": ["25i"]}], "barrier": {"at_25_C_kJ_per_mol": {"ωB97M-V": 81.1, "PBE0-D3(BJ)": 74.4, "r²SCAN-D4": 69.3, "LC-ωPBE-D3(BJ)": 74.3, "ωB97M-V in C-PCM": 80.2}, "range_over_the_methods_kJ_per_mol": 11.8, "that_range_as_percent_of_ωB97M-V's_barrier": 15, "by_ωB97M-V_it_runs": "from the separate reactants to saddle 2", "its_parts_by_ωB97M-V_kJ_per_mol": {"energy_in_a_vacuum": -14.6, "the_continuum": 38.0, "zero_point_energy": -5.6, "thermal_enthalpy": -3.1, "minus_T_times_entropy": 66.3}, "the_same_rise_by_the_structures'_B3LYP-D4_kJ_per_mol": 84.0}, "rates": [{"celsius": 25, "barrier_by_ωB97M-V_kJ_per_mol": 81.1, "log10_of_the_rate_per_second_with_1_mol_per_L_of_etchant": {"ωB97M-V": -1.4, "PBE0-D3(BJ)": -0.2, "r²SCAN-D4": 0.7, "LC-ωPBE-D3(BJ)": -0.2, "ωB97M-V in C-PCM": -1.2}, "log10_of_the_dilute_rate_constant_from_the_separate_reactants_by_ωB97M-V_L_per_mol_s": -1.4}, {"celsius": 80, "barrier_by_ωB97M-V_kJ_per_mol": 93.2, "log10_of_the_rate_per_second_with_1_mol_per_L_of_etchant": {"ωB97M-V": -0.9, "PBE0-D3(BJ)": 0.1, "r²SCAN-D4": 0.8, "LC-ωPBE-D3(BJ)": 0.1, "ωB97M-V in C-PCM": -0.8}}, {"celsius": 160, "barrier_by_ωB97M-V_kJ_per_mol": 110.7, "log10_of_the_rate_per_second_with_1_mol_per_L_of_etchant": {"ωB97M-V": -0.4, "PBE0-D3(BJ)": 0.4, "r²SCAN-D4": 1.0, "LC-ωPBE-D3(BJ)": 0.4, "ωB97M-V in C-PCM": -0.3}}], "net_reaction": {"about": "That bond's reaction with the neutral reagent, between separate molecules in the continuum with no explicit water, each at 1 mol/L but for water, which is pure. Against eight measured equilibria, ωB97M-V's net reactions are 28 kJ/mol (109%) too favourable for the four in which HF replaces a borate's OH, and 6 (47%) off on average for the rest.", "smiles": "O + [SiH3]O[SiH](O[SiH3])O[SiH3] >> O[SiH3] + O[SiH](O[SiH3])O[SiH3]", "free_energy_at_25_C_kJ_per_mol": {"ωB97M-V": 6.8, "PBE0-D3(BJ)": 8.2, "r²SCAN-D4": 5.9, "LC-ωPBE-D3(BJ)": 9.9, "CCSD(T)": 9.2, "ωB97M-V in C-PCM": 6.9}, "energy_without_thermal_terms_by_ωB97M-V_kJ_per_mol": 21.3}, "other_saddles_or_held_points": {"about": "These are the structures' own B3LYP-D4 energies, with no thermal terms, above the reactants' complex. None is on the paths above.", "list": [{"between": ["the products' complex", "an adduct"], "is_a_saddle": true, "energy_kJ_per_mol": 64.0, "changing_bonds_ang": ["Si–O 1.88", "O–H 1.22", "O–H 1.19"]}, {"between": ["the reactants' complex", "an adduct"], "is_a_saddle": true, "energy_kJ_per_mol": 67.0, "changing_bonds_ang": ["O–H 1.15", "O–H 1.56", "O–H 1.02", "O–H 1.27"]}, {"between": ["the reactants' complex", "the products' complex"], "is_a_saddle": true, "energy_kJ_per_mol": 68.0, "changing_bonds_ang": ["Si–O 1.94", "O–H 1.16", "O–H 1.45", "O–H 1.41", "O–H 1.26", "O–H 1.07", "O–H 1.05"]}, {"between": ["intermediate 1", "an adduct"], "is_a_saddle": true, "energy_kJ_per_mol": 71.4, "changing_bonds_ang": ["O–H 1.20", "O–H 1.21"]}]}, "starts_in_the_search": 9110, "series": ["Si(OSiH₃)₂R–OSiH₃, in which what changes is the group R on the centre", "Si–OSiH₃, with OSiH₃ or H on the centre, in which what changes is the number of H groups on the centre", "SiH(OSiH₃)₂–OSiH₃ with each etchant"], "structures_ang": {"the separate cluster": ["Si 1.276 -0.475 -2.249", "O 0.045 0.480 -1.705", "Si -1.075 0.769 -0.561", "O -0.399 1.595 0.669", "Si 0.950 1.862 1.581", "O -1.669 -0.642 -0.009", "Si -1.509 -1.902 1.044", "H 1.302 -1.741 -1.478", "H 2.558 0.246 -2.074", "H 1.051 -0.760 -3.684", "H -2.163 1.560 -1.137", "H 2.108 1.162 0.973", "H 0.714 1.347 2.949", "H 1.207 3.319 1.628", "H -1.102 -3.111 0.291", "H -2.815 -2.134 1.702", "H -0.480 -1.574 2.061"], "the reactants' complex": ["Si -2.196 -1.888 -0.937", "O -0.894 -2.896 -0.852", "Si 0.669 -3.211 -0.575", "O 1.085 -2.657 0.923", "Si 0.538 -2.867 2.489", "O 1.637 -2.485 -1.647", "Si 1.846 -1.405 -2.879", "O -1.749 3.431 0.295", "O 2.523 -0.348 0.679", "P 1.354 0.709 0.582", "O 0.582 0.544 1.937", "O 1.922 2.062 0.347", "O 0.412 0.195 -0.557", "O -1.854 1.328 2.011", "O -0.974 1.923 -1.816", "O 0.645 4.337 1.099", "H -2.056 -0.976 -2.092", "H -2.326 -1.114 0.317", "H -3.395 -2.738 -1.116", "H 0.874 -4.661 -0.625", "H 1.505 -2.192 3.377", "H 0.487 -4.319 2.780", "H -0.813 -2.281 2.624", "H 2.500 -2.134 -3.992", "H 2.726 -0.303 -2.438", "H 0.540 -0.883 -3.340", "H -1.307 2.546 -1.118", "H -2.437 4.112 0.255", "H 2.194 -1.274 0.784", "H -0.400 0.851 1.952", "H 1.018 5.066 0.581", "H -1.921 2.098 1.390", "H -2.426 0.641 1.633", "H -0.124 0.903 -1.079", "H -0.430 2.464 -2.408", "H 1.158 3.535 0.828", "H -0.913 3.886 0.591"], "saddle 1": ["Si -1.082 2.109 -3.375", "O 0.072 1.886 -2.228", "Si 0.116 1.516 -0.588", "O -1.501 1.222 -0.351", "Si -2.678 1.817 0.660", "O 1.062 0.156 -0.666", "Si 1.520 -0.714 -2.017", "O 2.514 1.449 2.995", "O -0.426 -2.781 -0.023", "P -0.237 -2.632 1.516", "O -0.937 -3.942 2.081", "O 1.284 -2.880 1.803", "O -0.775 -1.375 2.096", "O 0.116 1.138 1.645", "O -2.228 -1.363 -1.160", "O 2.749 -0.769 1.357", "H -1.836 0.855 -3.624", "H -2.040 3.167 -2.964", "H -0.405 2.524 -4.626", "H 0.717 2.732 -0.044", "H -3.912 1.930 -0.151", "H -2.916 0.887 1.784", "H -2.285 3.152 1.164", "H 0.338 -1.134 -2.799", "H 2.428 0.091 -2.864", "H 2.246 -1.899 -1.512", "H 3.056 2.185 2.672", "H 2.825 0.663 2.494", "H -1.165 -2.221 -0.466", "H -0.948 -4.015 3.052", "H 2.191 -0.343 0.665", "H 0.954 1.321 2.131", "H -0.143 0.208 1.864", "H -1.993 -0.429 -0.971", "H -2.164 -1.450 -2.125", "H 3.592 -0.982 0.926", "H 1.890 -2.081 1.649"], "intermediate 1": ["Si -1.061 2.136 -3.252", "O 0.110 1.857 -2.144", "Si 0.141 1.485 -0.474", "O -1.505 1.194 -0.345", "Si -2.730 1.788 0.602", "O 1.102 0.127 -0.639", "Si 1.523 -0.666 -2.046", "O 2.444 1.440 2.877", "O -0.418 -2.806 0.019", "P -0.239 -2.606 1.554", "O -0.981 -3.870 2.164", "O 1.272 -2.881 1.866", "O -0.751 -1.313 2.080", "O 0.140 1.118 1.521", "O -2.188 -1.390 -1.162", "O 2.783 -0.829 1.342", "H -1.854 0.912 -3.533", "H -1.994 3.203 -2.800", "H -0.409 2.577 -4.510", "H 0.740 2.748 -0.026", "H -3.945 1.837 -0.244", "H -2.974 0.898 1.759", "H -2.388 3.150 1.074", "H 0.329 -1.052 -2.828", "H 2.430 0.161 -2.873", "H 2.247 -1.882 -1.612", "H 2.994 2.182 2.580", "H 2.813 0.647 2.429", "H -1.142 -2.246 -0.448", "H -1.002 -3.905 3.136", "H 2.227 -0.420 0.635", "H 0.979 1.314 2.020", "H -0.147 0.195 1.773", "H -1.959 -0.454 -0.970", "H -2.110 -1.477 -2.125", "H 3.623 -1.066 0.919", "H 1.901 -2.104 1.681"], "saddle 2": ["Si 1.551 -3.503 1.403", "O 0.153 -2.672 1.516", "Si -0.245 -0.985 1.614", "O 1.263 -0.497 1.043", "Si 2.444 0.616 1.326", "O -0.778 0.768 1.711", "Si -1.505 1.516 2.988", "O -0.887 -3.005 -1.564", "O -0.270 2.049 -0.354", "P -1.090 1.554 -1.576", "O -0.110 0.943 -2.617", "O -1.805 2.732 -2.277", "O -2.169 0.573 -1.119", "O -1.418 -1.172 0.374", "O 1.138 -1.100 -1.793", "O -0.427 4.480 -3.520", "H 2.539 -3.077 2.431", "H 1.255 -4.943 1.616", "H 2.193 -3.361 0.069", "H -0.570 -1.100 3.057", "H 3.522 -0.014 2.127", "H 1.926 1.794 2.060", "H 2.993 1.040 0.017", "H -1.784 2.913 2.578", "H -0.625 1.523 4.183", "H -2.781 0.845 3.348", "H -0.657 -3.934 -1.405", "H -1.535 -3.021 -2.286", "H -0.483 1.555 0.558", "H 0.426 0.107 -2.290", "H -1.226 3.424 -2.774", "H -1.298 -1.975 -0.192", "H -1.840 -0.245 -0.381", "H 1.303 -0.935 -0.842", "H 0.481 -1.834 -1.800", "H 0.270 4.851 -2.954", "H 0.044 4.091 -4.275"], "the products' complex": ["Si 1.867 -2.638 -1.654", "O 1.134 -2.366 -0.211", "Si -0.038 -2.347 0.911", "O 0.570 -1.665 2.257", "Si 1.866 -1.355 3.224", "O 0.045 1.829 1.702", "Si -0.730 1.860 3.163", "O -2.503 3.809 -2.628", "O -1.087 0.957 -0.532", "P -0.339 1.077 -1.830", "O -0.252 2.546 -2.361", "O -1.001 0.255 -2.983", "O 1.140 0.595 -1.736", "O -1.349 -1.521 0.389", "O 2.296 0.872 0.530", "O -2.100 -1.965 -2.259", "H 2.264 -4.067 -1.722", "H 0.948 -2.340 -2.775", "H 3.078 -1.793 -1.743", "H -0.500 -3.712 1.200", "H 1.757 -2.193 4.443", "H 1.852 0.072 3.611", "H 3.127 -1.677 2.516", "H 0.230 2.426 4.137", "H -1.143 0.504 3.599", "H -1.939 2.721 3.090", "H -2.998 3.495 -3.402", "H -1.141 3.028 -2.466", "H -0.450 1.541 0.886", "H 3.003 1.535 0.516", "H -1.444 -0.628 -2.715", "H -1.256 -0.565 0.117", "H 1.619 0.728 -0.834", "H 1.584 1.255 1.100", "H -3.088 3.634 -1.872", "H -1.961 -1.949 -1.285", "H -3.062 -1.958 -2.384"]}, "run_times": ["search by a learned potential (OrbMol-v2) plus a model of solvation (37 atoms): 953 s on 32 vCPUs (Intel Xeon).", "convergence of saddles, with the descents to their ends, by B3LYP-D4 in C-PCM water, in PySCF, 6 runs (37 atoms): 860 to 2,332 s each on 16 vCPUs (AMD EPYC, Intel Xeon).", "relaxation of the lowest candidates by B3LYP-D4 in C-PCM water, in PySCF, 3 runs (37 atoms): 866 to 983 s each on 16 vCPUs (AMD EPYC).", "vibrations by B3LYP-D4 in C-PCM water, in PySCF, 10 runs (37 atoms): 949 to 1,425 s each on 32 vCPUs (AMD EPYC, Intel Xeon).", "def2-TZVPD single points in PySCF, in four functionals in SMD water, and in ωB97M-V also in C-PCM and a vacuum, 9 runs (37 atoms): 1,301 to 2,135 s each on 8 vCPUs (AMD EPYC, Intel Xeon).", "search by a learned potential (OrbMol-v2) plus a model of solvation, 3 runs (14 to 20 atoms): 121 to 636 s each on 16 vCPUs (AMD EPYC, Intel Xeon).", "relaxation of the lowest candidates by B3LYP-D4 in C-PCM water, in PySCF, 2 runs (17 to 20 atoms): 175 to 182 s each on 8 vCPUs (AMD EPYC).", "vibrations by B3LYP-D4 in C-PCM water, in PySCF, 3 runs (14 to 20 atoms): 137 to 343 s each on 16 vCPUs (AMD EPYC).", "search by a learned potential (OrbMol-v2) plus a model of solvation, 2 runs (3 to 6 atoms): 10 to 18 s each on 4 vCPUs (AMD EPYC).", "relaxation of the lowest candidates by B3LYP-D4 in C-PCM water, in PySCF, 3 runs (3 to 14 atoms): 17 to 184 s each on 4 vCPUs (AMD EPYC).", "vibrations by B3LYP-D4 in C-PCM water, in PySCF, 2 runs (3 to 6 atoms): 7 to 21 s each on 4 vCPUs (AMD EPYC).", "def2-TZVPD single points in PySCF, in four functionals in SMD water, and in ωB97M-V also in C-PCM and a vacuum, 5 runs (3 to 20 atoms): 18 to 464 s each on 4 vCPUs (AMD EPYC, Intel Xeon)."]}